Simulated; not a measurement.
{"series": "Ions by the loss of X from AuX2, in the gas", "what_changes": "the ligand X", "about": "These values are gathered from the members' own records, and the series may have further members that aren't given here. A pair of members is compared in the methods that have both. The methods disagree on it if two put it in opposite orders, each by more than any stated margin, and it's otherwise too close to tell if one is within that margin. Signs are counted likewise. A percentage is null where the mean size is within the margin. Agreement between methods doesn't show that they're right.", "quantities": [{"quantity": "the threshold at 0 K of dissociative attachment, with the electron on what is lost, in eV", "methods_and_checks": ["A threshold is the least energy that an electron has to bring for the parts at rest, with no barrier or resonance calculated, and a negative one means that the step gives out energy. Single points in PySCF, in a triple-zeta basis with diffuse functions (quadruple zeta for CCSD(T)), on ωB97X-D3(BJ) structures, with a shared spin–orbit shift and, unless the value is vertical, zero-point energy. A member may never have been made. Each ion has the lowest form that any start reached. Other isomers weren't searched for, and may lie lower. Thresholds of attachment aren't checked against measurements."], "members": [{"member": "e⁻ + AuMe2 → AuMe + CH3⁻ (X = Me)", "ωB97M-V": 1.03, "PBE0-D3(BJ)": 1.2, "r²SCAN-D4": 1.28, "B2GP-PLYP-D3(BJ)": 1.09, "CCSD(T)": 0.93}, {"member": "e⁻ + AuF2 → AuF + F⁻ (X = F)", "note": "The spin–orbit shift, which is only rough for a transition metal's ions, is 0.35 eV for this value. In B2GP-PLYP-D3(BJ), AuF2 slid away from the electronic state that it started in.", "ωB97M-V": -0.36, "PBE0-D3(BJ)": -0.12, "r²SCAN-D4": 0.32, "B2GP-PLYP-D3(BJ)": -0.44, "CCSD(T)": -0.49}, {"member": "e⁻ + AuCl2 → AuCl + Cl⁻ (X = Cl)", "ωB97M-V": -1.23, "PBE0-D3(BJ)": -0.87, "r²SCAN-D4": -0.55, "B2GP-PLYP-D3(BJ)": -1.06, "CCSD(T)": -1.17}, {"member": "e⁻ + AuBr2 → AuBr + Br⁻ (X = Br)", "note": "The spin–orbit shift, which is only rough for a transition metal's ions, is 0.32 eV for this value.", "ωB97M-V": -1.3, "PBE0-D3(BJ)": -0.92, "r²SCAN-D4": -0.64, "B2GP-PLYP-D3(BJ)": -1.04, "CCSD(T)": -1.22}, {"member": "e⁻ + AuI2 → AuI + I⁻ (X = I)", "note": "The spin–orbit shift, which is only rough for a transition metal's ions, is 0.41 eV for this value.", "ωB97M-V": -1.31, "PBE0-D3(BJ)": -0.91, "r²SCAN-D4": -0.68, "B2GP-PLYP-D3(BJ)": -0.95, "CCSD(T)": -1.17}], "agreement": {"margin": 0.05, "all methods": {"on_each_member's_sign": {"agree": 4, "disagree": 1}, "on_each_pair's_order": {"agree": 7, "disagree": 1, "too_close_to_tell": 2}}, "PBE0-D3(BJ) against ωB97M-V": {"on_each_member's_sign": {"agree": 5, "disagree": 0}, "on_each_pair's_order": {"agree": 7, "disagree": 0, "too_close_to_tell": 3}, "mean_difference": 0.31, "mean_absolute_difference_as_percent_of_the_mean_size": 29.6, "mean_absolute_difference_in_changes_between_members_as_percent_of_their_mean_size": 10.7}, "r²SCAN-D4 against ωB97M-V": {"on_each_member's_sign": {"agree": 4, "disagree": 1}, "on_each_pair's_order": {"agree": 9, "disagree": 0, "too_close_to_tell": 1}, "mean_difference": 0.58, "mean_absolute_difference_as_percent_of_the_mean_size": 55.4, "mean_absolute_difference_in_changes_between_members_as_percent_of_their_mean_size": 16.2}, "B2GP-PLYP-D3(BJ) against ωB97M-V": {"on_each_member's_sign": {"agree": 5, "disagree": 0}, "on_each_pair's_order": {"agree": 7, "disagree": 1, "too_close_to_tell": 2}, "mean_difference": 0.154, "mean_absolute_difference_as_percent_of_the_mean_size": 17.8, "mean_absolute_difference_in_changes_between_members_as_percent_of_their_mean_size": 19.2}, "CCSD(T) against ωB97M-V": {"on_each_member's_sign": {"agree": 5, "disagree": 0}, "on_each_pair's_order": {"agree": 7, "disagree": 0, "too_close_to_tell": 3}, "mean_difference": 0.01, "mean_absolute_difference_as_percent_of_the_mean_size": 9.8, "mean_absolute_difference_in_changes_between_members_as_percent_of_their_mean_size": 12.8}}}, {"quantity": "the threshold at 0 K of dissociative ionisation, in eV", "methods_and_checks": ["A threshold is the least energy that an electron has to bring for the parts at rest, with no barrier or resonance calculated, and a negative one means that the step gives out energy. Single points in PySCF, in a triple-zeta basis with diffuse functions (quadruple zeta for CCSD(T)), on ωB97X-D3(BJ) structures, with a shared spin–orbit shift and, unless the value is vertical, zero-point energy. A member may never have been made. Each ion has the lowest form that any start reached. Other isomers weren't searched for, and may lie lower. The check that follows covers only the members that are marked as within it. On 16 measured thresholds of dissociative ionisation (of halomethanes, three hydrides and three carbonyls), ωB97M-V is off by a mean of 0.25 eV (2.1%), which passes the limit of 3% that was set beforehand, as do its trends."], "members": [{"member": "e⁻ + AuMe2 → AuMe⁺ + CH3 + 2 e⁻ (X = Me)", "ωB97M-V": 10.28, "PBE0-D3(BJ)": 10.45, "r²SCAN-D4": 10.61, "B2GP-PLYP-D3(BJ)": 10.51, "CCSD(T)": 10.46}, {"member": "e⁻ + AuF2 → AuF⁺ + F + 2 e⁻ (X = F)", "note": "In B2GP-PLYP-D3(BJ), AuF2 slid away from the electronic state that it started in.", "ωB97M-V": 13.75, "PBE0-D3(BJ)": 13.92, "r²SCAN-D4": 14.5, "B2GP-PLYP-D3(BJ)": 13.92, "CCSD(T)": 13.84}, {"member": "e⁻ + AuCl2 → AuCl⁺ + Cl + 2 e⁻ (X = Cl)", "ωB97M-V": 12.63, "PBE0-D3(BJ)": 12.92, "r²SCAN-D4": 13.29, "B2GP-PLYP-D3(BJ)": 12.84, "CCSD(T)": 12.74}, {"member": "e⁻ + AuBr2 → AuBr⁺ + Br + 2 e⁻ (X = Br)", "ωB97M-V": 11.6, "PBE0-D3(BJ)": 12.08, "r²SCAN-D4": 12.46, "B2GP-PLYP-D3(BJ)": 12.0, "CCSD(T)": 11.86}, {"member": "e⁻ + AuI2 → AuI⁺ + I + 2 e⁻ (X = I)", "ωB97M-V": 10.54, "PBE0-D3(BJ)": 11.08, "r²SCAN-D4": 11.37, "B2GP-PLYP-D3(BJ)": 10.99, "CCSD(T)": 10.81}], "agreement": {"margin": 0.05, "all methods": {"on_each_member's_sign": {"agree": 5, "disagree": 0}, "on_each_pair's_order": {"agree": 10, "disagree": 0}}, "PBE0-D3(BJ) against ωB97M-V": {"on_each_member's_sign": {"agree": 5, "disagree": 0}, "on_each_pair's_order": {"agree": 10, "disagree": 0}, "mean_difference": 0.33, "mean_absolute_difference_as_percent_of_the_mean_size": 2.8, "mean_absolute_difference_in_changes_between_members_as_percent_of_their_mean_size": 11.6}, "r²SCAN-D4 against ωB97M-V": {"on_each_member's_sign": {"agree": 5, "disagree": 0}, "on_each_pair's_order": {"agree": 10, "disagree": 0}, "mean_difference": 0.686, "mean_absolute_difference_as_percent_of_the_mean_size": 5.8, "mean_absolute_difference_in_changes_between_members_as_percent_of_their_mean_size": 13.6}, "B2GP-PLYP-D3(BJ) against ωB97M-V": {"on_each_member's_sign": {"agree": 5, "disagree": 0}, "on_each_pair's_order": {"agree": 10, "disagree": 0}, "mean_difference": 0.292, "mean_absolute_difference_as_percent_of_the_mean_size": 2.5, "mean_absolute_difference_in_changes_between_members_as_percent_of_their_mean_size": 8.3}, "CCSD(T) against ωB97M-V": {"on_each_member's_sign": {"agree": 5, "disagree": 0}, "on_each_pair's_order": {"agree": 10, "disagree": 0}, "mean_difference": 0.182, "mean_absolute_difference_as_percent_of_the_mean_size": 1.5, "mean_absolute_difference_in_changes_between_members_as_percent_of_their_mean_size": 5.6}}}, {"quantity": "the threshold at 0 K of dissociative attachment, with the electron on what remains, in eV", "methods_and_checks": ["A threshold is the least energy that an electron has to bring for the parts at rest, with no barrier or resonance calculated, and a negative one means that the step gives out energy. Single points in PySCF, in a triple-zeta basis with diffuse functions (quadruple zeta for CCSD(T)), on ωB97X-D3(BJ) structures, with a shared spin–orbit shift and, unless the value is vertical, zero-point energy. A member may never have been made. Each ion has the lowest form that any start reached. Other isomers weren't searched for, and may lie lower. Thresholds of attachment aren't checked against measurements."], "members": [{"member": "e⁻ + AuMe2 → AuMe⁻ + CH3 (X = Me)", "ωB97M-V": 0.52, "PBE0-D3(BJ)": 0.51, "r²SCAN-D4": 0.48, "B2GP-PLYP-D3(BJ)": 0.49, "CCSD(T)": 0.38}, {"member": "e⁻ + AuF2 → AuF⁻ + F (X = F)", "note": "The spin–orbit shift, which is only rough for a transition metal's ions, is 0.34 eV for this value. In B2GP-PLYP-D3(BJ), AuF2 slid away from the electronic state that it started in.", "ωB97M-V": 0.94, "PBE0-D3(BJ)": 0.93, "r²SCAN-D4": 1.26, "B2GP-PLYP-D3(BJ)": 0.72, "CCSD(T)": 0.65}, {"member": "e⁻ + AuCl2 → AuCl⁻ + Cl (X = Cl)", "ωB97M-V": 0.33, "PBE0-D3(BJ)": 0.54, "r²SCAN-D4": 0.74, "B2GP-PLYP-D3(BJ)": 0.32, "CCSD(T)": 0.2}, {"member": "e⁻ + AuBr2 → AuBr⁻ + Br (X = Br)", "ωB97M-V": -0.09, "PBE0-D3(BJ)": 0.23, "r²SCAN-D4": 0.42, "B2GP-PLYP-D3(BJ)": 0.08, "CCSD(T)": -0.11}, {"member": "e⁻ + AuI2 → AuI⁻ + I (X = I)", "ωB97M-V": -0.38, "PBE0-D3(BJ)": -0.01, "r²SCAN-D4": 0.11, "B2GP-PLYP-D3(BJ)": -0.1, "CCSD(T)": -0.32}], "agreement": {"margin": 0.05, "all methods": {"on_each_member's_sign": {"agree": 3, "disagree": 2}, "on_each_pair's_order": {"agree": 9, "disagree": 1}}, "PBE0-D3(BJ) against ωB97M-V": {"on_each_member's_sign": {"agree": 3, "disagree": 1, "too_close_to_tell": 1}, "on_each_pair's_order": {"agree": 9, "disagree": 0, "too_close_to_tell": 1}, "mean_difference": 0.176, "mean_absolute_difference_as_percent_of_the_mean_size": 40.7, "mean_absolute_difference_in_changes_between_members_as_percent_of_their_mean_size": 33.5}, "r²SCAN-D4 against ωB97M-V": {"on_each_member's_sign": {"agree": 3, "disagree": 2}, "on_each_pair's_order": {"agree": 9, "disagree": 1}, "mean_difference": 0.338, "mean_absolute_difference_as_percent_of_the_mean_size": 78.3, "mean_absolute_difference_in_changes_between_members_as_percent_of_their_mean_size": 39.1}, "B2GP-PLYP-D3(BJ) against ωB97M-V": {"on_each_member's_sign": {"agree": 4, "disagree": 1}, "on_each_pair's_order": {"agree": 10, "disagree": 0}, "mean_difference": 0.038, "mean_absolute_difference_as_percent_of_the_mean_size": 31.4, "mean_absolute_difference_in_changes_between_members_as_percent_of_their_mean_size": 36.9}, "CCSD(T) against ωB97M-V": {"on_each_member's_sign": {"agree": 5, "disagree": 0}, "on_each_pair's_order": {"agree": 10, "disagree": 0}, "mean_difference": -0.104, "mean_absolute_difference_as_percent_of_the_mean_size": 28.3, "mean_absolute_difference_in_changes_between_members_as_percent_of_their_mean_size": 25.2}}}]}